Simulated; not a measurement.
{"formula": "BaZrO3", "space_group": "I4/mcm", "property": "point defect", "of": {"defect": "O vacancy", "site": ["O", "4a", 0, 0, 0.25]}, "method": {"name": "DD-RSH-CAM supercell at one k-point, with the atoms held where r²SCAN left them after a search in PBEsol, and corrected for its size", "program": "VASP 6.6.1, with our DFT code for the band gap and the permittivities, and pydefect 0.10.1 for the correction", "known_error": "Seven anion vacancies' levels were 0.2 eV from measured ones on average."}, "notes": ["VASP then ran DD-RSH-CAM on three of the defect's structures and on the perfect cell, with the atoms held. Those are the states that were stable in r²SCAN or might become so, and the hybrid hasn't tested any other charge. The valence-band top is the perfect cell's highest level, moved by r²SCAN's step from its k-point to the true top, and the gap of 5.8 eV is DD-RSH-CAM's by our DFT code. DD-RSH-CAM's share of exact exchange falls from 100% at short range to 22% at long range, which is the inverse of the crystal's electronic permittivity, and is half way between at 0.3 Å. Where a band edge is made of d levels whose shell isn't full, DD-RSH-CAM's gap can be far too wide: by 1 to 3 eV in the monoxides from MnO to NiO (Liu et al., 2020, J. Phys.: Condens. Matter 32, 015502). In our tests it is 0.7 eV too wide in TiO₂, whose shell is empty, and in LiCoO₂, whose cobalt has no moment, it is 6.5 eV where HSE06 gives 4.2.", "The remaining notes are on the crystal's structure and ground state.", "The gap in r²SCAN is typically 20 to 30% too narrow, by our tests."], "caution": "Some of these results are doubtful; see the notes after them.", "values": {"host_band_gap_eV": 5.82, "stable_charges": [2, 1, 0], "further_charges_may_be_stable": true, "transition_levels": [{"charges": "+2/+1", "above_valence_band_eV": 4.05, "below_conduction_band_eV": 1.77}, {"charges": "+1/0", "above_valence_band_eV": 4.91, "below_conduction_band_eV": 0.92}]}, "structure": {"cell": {"a": 5.946, "c": 8.412}, "sites": [["Ba", "4b", 0, 0.5, 0.25], ["Zr", "4c", 0, 0, 0], ["O", "4a", 0, 0, 0.25], ["O", "8h", 0.2429, 0.7429, 0]], "relaxed_in": "r²SCAN", "starting_structure": "a calculated one from the Materials Project"}, "ground_state": {"method": "r²SCAN", "program": "our DFT code", "energy_above_hull_meV_per_atom": 0, "magnetic_order": "none"}, "notes_on_the_results": {"notes": ["Charges from +2 to 0 were calculated, in a supercell of 60 atoms whose images lie 10.3 Å apart. There, at one mean-value k-point, away from Γ, VASP relaxed eight defect structures with PBEsol, and then, with r²SCAN, the best at each charge that the defect held. A relaxation stops, often at its first step in the second functional, once it is predicted to gain under 4 meV more in the first or 8 meV in the second, and that gain is counted. One that runs out of steps may have up to 50 meV left. The size correction (after Kumagai and Oba) uses a static permittivity of 53. Of two sites it is on the one that is lowest at a charge of +2, by 0.12 eV in PBEsol. Its other charges were started only there, and on another site its levels may differ.", "As the Fermi level rises through the gap, the defect's charge goes from +2 to +1, then 0. (+2/+1) lies 4.05 eV above the valence-band top and 1.77 eV below the conduction-band bottom. (+1/0) lies 4.91 eV above the valence-band top and 0.92 eV below the conduction-band bottom. No negative state was found to be stable in the gap.", "Counting from the valence-band top, the study from r²SCAN's energies, in HSE06's gap of 4.7 eV, has (+2/+1) at 3.40 eV; (+1/0) at 4.25 eV. That puts (+2/+1) 1.30 eV and (+1/0) 0.45 eV below HSE06's conduction-band bottom.", "At a charge of +2, its 2 nearest Zr (at first 2.10 Å away) move about 0.2 Å outwards. At a charge of +1, with one unpaired electron and 40% of the atoms' spin on two Zr, its 2 nearest Zr (at first 2.10 Å away) move about 0.1 Å outwards. At a charge of 0, its 2 nearest Zr (at first 2.10 Å away) move about 0.05 Å outwards.", "At a charge of +1, DD-RSH-CAM leaves a force of 0.7 eV/Å, net of any in the perfect cell, on an atom, so that state might gain up to some tenths of an eV by relaxing.", "No run was made at a negative charge, since the search stops where PBEsol shows no level of the defect's own for more electrons, so such a state isn't ruled out."]}, "run_times": {"this_property": ["Our DFT code, r²SCAN DFPT permittivity and Born charges with their ground state (10 atoms, 75 k-points, further k-points of its own for the field's response): 11 s on 4 vCPUs (AMD EPYC).", "Our DFT code, RPA@r²SCAN dielectric matrix at one q-point with its ground state (10 atoms, 4 k-points, 1,334 empty bands, 150 eV screening cutoff): 26 s on 16 vCPUs (AMD EPYC).", "Our DFT code, DD-RSH-CAM single point (10 atoms, 75 k-points): 21 s on 16 vCPUs (AMD EPYC).", "Our DFT code, r²SCAN single point, 2 runs (10 atoms): 7 s (75 k-points) and 11 s (245 k-points) on 4 vCPUs (AMD EPYC).", "Our DFT code, HSE06 single point (10 atoms, 75 k-points): 12 s on 16 vCPUs (AMD EPYC).", "Our DFT code, r²SCAN single point with band energies (10 atoms, 5×5×5 k-mesh, bands at 4 k-points): 5 s on 4 vCPUs (AMD EPYC).", "Our DFT code, r²SCAN DFPT Γ-point phonons, permittivity and Born charges with their ground state (10 atoms, 75 k-points, further k-points of its own for the field's response): 11 s on 16 vCPUs (AMD EPYC).", "pydefect, finite-size charge corrections, 9 runs: 3 s each on 4 vCPUs (AMD EPYC), summing to 27 s.", "Its runs, timed or not, include those on the perfect crystal, and the semilocal search for the defect's structures."]}}